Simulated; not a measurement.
{"formula": "Ca4Al6WO16", "space_group": "I-43m", "property": "relaxed structure and ground state", "method": {"name": "BLYP", "program": "dft", "in_general": "The crystal is relaxed with density functional theory in a plane-wave PAW code, using BLYP, a GGA functional, with spin. DFT starts from a learned potential's guess (PET-MAD or PET-OMat) where that lies near the starting structure, and from the starting structure too where the guess goes far. A few collinear magnetic orders are tried wherever a moment survives, and the relaxation keeps the starting symmetry unless such an order lowers it. All this is at 0 K, for perfectly ordered crystals, without zero-point energy, spin–orbit coupling, a Hubbard U or long-range dispersion forces."}, "structure": {"cell": {"a": 9.504}, "sites": [["Ca", "8c", 0.2472, 0.2472, 0.2472], ["Al", "12d", 0.25, 0.5, 0], ["W", "2a", 0, 0, 0], ["O", "8c", 0.109, 0.109, 0.109], ["O", "24g", 0.1531, 0.1531, 0.5437]], "relaxed_in": "BLYP", "starting_structure": "a calculated one from the Materials Project", "before_relaxation": {"space_group": "I-43m", "cell": {"a": 9.46}, "sites": [["Ca", "8c", 0.249, 0.249, 0.249], ["Al", "12d", 0.25, 0.5, 0], ["W", "2a", 0, 0, 0], ["O", "8c", 0.1104, 0.1104, 0.1104], ["O", "24g", 0.1534, 0.1534, 0.5437]]}}, "values": {"volume_Å3_per_atom": 15.9, "density_g_per_cm3": 2.95, "formation_energy_eV_per_atom": -3.198, "band_gap_eV": 3.96, "least_direct_gap_eV": 3.96, "magnetic_order": "none"}, "notes_on_the_results": {"notes": ["Relaxed Ca₄Al₆WO₁₆: space group I-43m, 27 atoms in the primitive cell, 15.90 Å³ per atom, 2.95 g/cm³", "Neighbours: Ca has 7 O (1 at 2.27, 3 at 2.35 and 3 at 3.09 Å). Al has 4 O at 1.77 Å [AlO₄ tetrahedron, angles 106 to 117°]. W has 4 O at 1.79 Å [WO₄ tetrahedron]. O1 has 1 W at 1.79 Å and 1 Ca at 2.27 Å. O2 has 2 Al at 1.77 Å (143° apart) and 2 Ca at 2.35 and 3.09 Å. The shortest Al–Al distance is 3.36 Å and Ca–Al 3.36 Å.", "Formation energy: −3.198 eV per atom, from fcc Ca (space group Fm-3m), fcc Al (space group Fm-3m), bcc W (space group Im-3m) and O₂ molecules.", "Magnetism: no moments survive from a start with parallel spins.", "Band gap (BLYP): 3.96 eV, direct, at Γ."]}, "run_times": {"this_calculation": ["The learned potential PET-MAD, first guess at the structure, which DFT may not use (27 atoms): 17 s on 4 vCPUs (AMD EPYC).", "BLYP single point, 2 runs (27 atoms): 15 s (3×3×3 k-mesh, spin-polarised) and 21 s (5×5×5 k-mesh) on 4 vCPUs (AMD EPYC).", "BLYP relaxation (27 atoms, 3×3×3 k-mesh, 6 steps): 14 s on 4 vCPUs (AMD EPYC).", "BLYP single point with band energies, 2 runs (27 atoms, 3×3×3 k-mesh): 15 s (bands at 2 k-points) and 25 s (bands at 22 k-points) on 4 vCPUs (AMD EPYC).", "Together these used 7.1 vCPU-minutes."]}}